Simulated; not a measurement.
{"formula": "FeNi15Cu4", "space_group": "P4/mmm", "property": "orbital make-up of the electronic states", "method": {"name": "r²SCAN, with Löwdin's projections of the states", "program": "our DFT code", "known_error": "In our tests on 61 crystals, our DFT code and VASP agreed within 0.05 eV on a centre and 1 point on a share nine times in ten, but another choice of orbitals often changes a share by 10 to 60% of itself, and typically moves a centre by 0.1 eV, or by 0.3 for an early metal's d and 0.7 for a metal's p."}, "notes": ["Our DFT code projects the states on free atoms' orbitals, made orthogonal by Löwdin's method, and our own script averages over energy, so counts and shares are approximate.", "A shell's centre is the mean energy of the middle 80% of its filled states, over all its element's atoms, and its marks are the means around their 10% and 90% points. Its count includes its share of the bonds, so a formally empty shell has one too.", "Energies are from the Fermi level, and states are counted down to −12 eV. A shell may have gaps between its marks, so its centre is a mean and needn't be a level. Weight in a distant band can pull a mark far out, and the centre too.", "Densities of states are of both spins, and are converged to about 5%, except beside narrow peaks and in dips. Those at the Fermi level are averaged over about 0.1 eV, so beside a steep edge they take in its tail.", "The rest of the states lies in shells that aren't named, such as most elements' outer s, or in no orbital, as between the atoms. Most metals' empty p shells aren't projected on, so their neighbours' counts and shares take in part of that weight.", "The remaining notes are on the crystal's structure and ground state.", "r²SCAN puts the magnetic metals Cr, Fe and Co too low in energy beside many of their compounds, so one that has been made can seem unstable, most of all where that element is among its competing phases.", "r²SCAN can give a metal moments that are too large, or that the real one lacks, and can choose the wrong order."], "caution": "The crystal's structure or ground state is in some doubt; see the notes after the results.", "values": {"filled_shells": {"Fe 3d": {"electrons_per_atom": 6.6, "centre_eV": -3.62, "lower_mark_eV": -5.4, "upper_mark_eV": -1.3}, "Ni 3d": {"electrons_per_atom": 8.8, "centre_eV": -2.05, "lower_mark_eV": -4.1, "upper_mark_eV": -0.6}, "Cu 3d": {"electrons_per_atom": 9.7, "centre_eV": -3.09, "lower_mark_eV": -4.5, "upper_mark_eV": -1.2}}, "states_at_the_fermi_level_per_eV_per_atom": 0.73, "mean_states_per_eV_per_atom_in_ranges_from_the_fermi_level": {"−1.5 to 0 eV": 1.98, "−0.3 to 0 eV": 1.04, "0 to 0.3 eV": 0.74, "0 to 1.5 eV": 0.6}, "shares_at_the_fermi_level_percent": {"Ni 3d": 78, "Cu 3d": 6, "Fe 3d": 2, "the rest": 13}, "states_at_the_fermi_level_per_eV_per_atom_of_its_element": {"Fe 3d": 0.34, "Ni 3d": 0.76, "Cu 3d": 0.23}}, "structure": {"cell": {"a": 3.503, "c": 17.484}, "sites": [["Fe", "1a", 0, 0, 0], ["Ni", "1c", 0.5, 0.5, 0], ["Ni", "2e", 0, 0.5, 0.5], ["Ni", "2h", 0.5, 0.5, 0.2], ["Ni", "2h", 0.5, 0.5, 0.4003], ["Ni", "4i", 0, 0.5, 0.0995], ["Ni", "4i", 0, 0.5, 0.3002], ["Cu", "2g", 0, 0, 0.2006], ["Cu", "2g", 0, 0, 0.3999]], "relaxed_in": "r²SCAN", "starting_structure": "a calculated one from the Alexandria database"}, "ground_state": {"method": "r²SCAN", "program": "our DFT code", "energy_above_hull_meV_per_atom": 43, "magnetic_order": "ferromagnetic", "kind_of_order_is_decided_in_this_method": false}, "notes_on_the_results": {"notes": ["Within 1.5 eV of the Fermi level the density of states, per eV and atom and averaged over about 0.1 eV, is highest (2.85) at −0.90 eV. Within 1.5 eV of the Fermi level it is lowest (0.36) at +1.35 eV.", "The remaining notes are on the crystal's structure and ground state.", "The magnetic order is undecided, since the lowest states are too close to rank with confidence."]}, "run_times": {"this_property": ["Our DFT code, r²SCAN single point with density of states (20 atoms, 300 k-points, 1,444-point k-mesh for the density of states, spin-polarised): 2.6 min on 16 vCPUs (Intel Xeon)."]}}